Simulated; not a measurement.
{"formula": "Li2CoCrS4", "space_group": "C2/m", "property": "refractive index and optical absorption", "method": {"name": "r²SCAN by independent particles, moved to HSE06's gap, without excitons, local fields, phonons or spin–orbit coupling", "program": "dft", "known_error": "We have no test on magnets, and in our tests on 54 other crystals with direct gaps over 1.2 eV, it missed the refractive index measured below the gap by 3% on average."}, "notes": ["In a magnet one shift for all transitions is crude, and those within an ion's own shell, which colour many such crystals, are missing.", "HSE06 can open a false gap in a magnetic chalcogenide, pnictide or intermetallic compound of V, Cr, Fe, Co or Ni that is really a metal, or make a real gap far too wide: in one of our tests three times the measured one.", "The onsets share the error of HSE06's gap. In our tests on 44 magnetic insulators of 3d metals, HSE06 missed the measured gap, mostly an edge of absorption, by 0.7 eV on average, and was usually too wide.", "The remaining notes are on the crystal's structure and ground state.", "r²SCAN can choose the wrong magnetic order, or give one to a crystal that really has none."], "caution": "Some of these results are doubtful; see the notes after them.", "structure": {"cell": {"a": 13.182, "b": 3.418, "c": 5.947, "beta": 116.36}, "sites": [["Li", "4i", 0.2479, 0, 0.2397], ["Co", "2a", 0, 0, 0], ["Cr", "2d", 0, 0.5, 0.5], ["S", "4i", 0.11, 0, 0.7851], ["S", "4i", 0.395, 0, 0.7394]], "relaxed_in": "r²SCAN", "starting_structure": "a calculated one, made by putting other elements into a structure from the Materials Project or the Crystallography Open Database and relaxing it with the learned potential PET-OMat"}, "values": {"refractive_index_at_long_wavelengths": 2.93, "electronic_permittivity": 8.57, "refractive_index_at_589_nm": 3.67, "refractive_index_at_589_nm_by_polarisation": {"nearly perpendicular to the bc plane": 3.23, "at 3° from b": 3.82, "at 6° from c": 3.92}, "birefringence_at_long_wavelengths": 0.338, "birefringence_at_589_nm": 0.691, "abbe_number": null, "onset_of_direct_absorption_at_1_per_μm_eV": 2.09, "onset_above_band_gap_eV": 0.23, "onset_of_direct_absorption_at_10_per_μm_eV": 2.3, "direct_absorption_at_589_nm_per_μm": 1.6, "efficiency_of_an_ideal_solar_cell_0.5_μm_thick_by_direct_absorption_percent": 18.6}, "ground_state": {"method": "r²SCAN", "program": "dft", "energy_above_hull_meV_per_atom": 23, "magnetic_order": "antiferromagnetic"}, "notes_on_the_results": {"notes": ["Every transition is moved up by 0.81 eV, which makes the least direct gap 2.01 eV, as in HSE06. The band gap in HSE06 is 1.86 eV, and without phonons nothing is absorbed between the two.", "The transition across r²SCAN's least direct gap is weak: its Kane energy 2|p|²/m is 0.01 eV, as a mean over polarisations. The first transition at that point whose mean Kane energy is 1 eV or more lies 2.18 eV higher.", "Some polarisation reaches 1 per μm at 2.07 eV, and at 2.17 eV all of them do, a spread of 0.10 eV. The first polarisation lies at 48° from b and the last at 4° from a, 82° apart.", "Up to 9 eV, the mean ε₂, smoothed by 0.1 eV, has peaks of 9.6 at 3.0 eV and 10 at 4.8 eV.", "Light of 589 nm lies above the direct gap, so the index there is the real part of a complex one, which we haven't tested and which can change fast with the wavelength. The mean index rises by 0.3036 from 656 to 486 nm, for an Abbe number of 8.8, which doesn't count, since the crystal absorbs at or near those wavelengths.", "Sunlight (AM1.5G) offers 18.1 mA/cm² above the band gap of 1.86 eV, of which a film 500 nm thick on a mirror, with no reflection at its front, absorbs 13.1 by direct transitions. With only the radiative loss of a perfect absorber with that gap, a film's efficiency would be 18.6%.", "If this gap lies between the filled and the empty d levels of Co, HSE06 may overstate it, since in pyrite it sets such levels over 1 eV farther apart than GW does (Zhang and Jiang, 2021, Front. Chem. 9, 747972). The onsets would then be too high, and the index too low.", "The remaining notes are on the crystal's structure and ground state.", "Without a U, the gap in r²SCAN of a compound with moments on an open d shell can be several times too narrow."]}, "run_times": {"this_property": ["HSE06 single point with band energies (16 atoms, 36 k-points, bands at 11 k-points, spin-polarised): 60 s on 16 vCPUs (Intel Xeon).", "r²SCAN single point with independent-particle optics (16 atoms, 200 k-points, 132 bands, k·p interpolation between the k-points, spin-polarised): 2.5 min on 16 vCPUs (Intel Xeon).", "r²SCAN single point with independent-particle optics (16 atoms, 200 k-points, 1 k-point for the optics, 42 empty bands, spin-polarised): 28 s on 16 vCPUs (AMD EPYC).", "Together these used 63 vCPU-minutes."]}}